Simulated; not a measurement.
{"formula": "Sr3In3Ga8", "space_group": "Immm", "property": "optical response and colour of a metal", "method": {"name": "r²SCAN", "program": "dft", "known_error": "In our tests on 21 metals, its reflectance near 633 nm missed the measured one by 4 percentage points in the median, but by 19 to 28 in copper, TiN and AuAl₂, and in an earlier test by 38 in VN."}, "notes": ["The spectrum is that of independent particles, without local fields or spin–orbit coupling. The free electrons' damping isn't calculated, but taken as 0.1 eV. The transitions between bands are smeared by 0.1 eV, and their lifetimes, which would smooth peaks and dips, are left out.", "A reflectance is a flat surface's at normal incidence, and the colour is that of its mirror reflection in daylight. They and ε are means over polarisations. The film is free-standing and has that mean ε, and the sunlight is AM1.5G. The sphere is far smaller than the wavelength, and a value for a range is a mean over photon energy.", "The lowest plasmon is taken as the first energy at which ε₁ rises through zero with an ε₂ under 2, or under 5 if that zero is sharp. The strongest peak of energy loss can lie far higher. Over 8 eV ε₁ often grazes zero, so the plasmon can be many eV wide, and another zero could have counted. Its energy hasn't been tested against measurement."], "values": {"unscreened_plasma_energy_of_free_electrons_eV": 4.36, "least_unscreened_plasma_energy_over_polarisations_eV": 3.33, "polarisation_of_plasmon_and_onset": "along c", "lowest_plasmon_eV": 12.28, "interband_onset_eV": null, "reflectance_percent": {"450 nm": 65, "550 nm": 63, "633 nm": 63, "650 nm": 63}, "permittivity_at_633_nm": {"ε1": -6.7, "ε2": 25}, "interband_ε2": {"0.5 eV": 106, "0.75 eV": 63, "1 eV": 42, "1.25 eV": 29, "1.5 eV": 26, "2 eV": 25, "3 eV": 16, "5 eV": 4.0}, "plasmonic_quality_−ε1/ε2_at_633_nm": 0.26, "colour_CIELAB": {"L*": 83, "a*": 1, "b*": -1, "C*": 1}, "sunlight_absorbed_by_an_opaque_piece_percent": 32, "daylight_through_a_10_nm_film_percent": 17, "width_of_hyperbolic_range_eV": 0.0, "absorption_of_a_small_sphere_in_water_um2_per_um3": {"400 to 700 nm": 12, "700 to 1350 nm": 4.3}, "mean_interband_ε2_from_800_to_2500_nm": 48}, "structure": {"cell": {"a": 4.474, "b": 10.234, "c": 14.116}, "sites": [["Sr", "2a", 0, 0, 0], ["Sr", "4i", 0, 0, 0.3117], ["In", "2d", 0.5, 0, 0.5], ["In", "4h", 0, 0.2182, 0.5], ["Ga", "8l", 0, 0.2659, 0.1604], ["Ga", "8l", 0, 0.3731, 0.3351]], "relaxed_in": "r²SCAN", "starting_structure": "a calculated one from the Alexandria database"}, "ground_state": {"method": "r²SCAN", "program": "dft", "energy_above_hull_meV_per_atom": 61, "magnetic_order": "none"}, "notes_on_the_results": {"notes": ["The free electrons' plasma energy is 4.36 eV (4.6 along a, 3.3 along b and 4.9 along c). The plasmon is given for light polarised along c, where the crystal conducts best. With the transitions between bands, the lowest plasmon lies at 12.28 eV, where that polarisation's ε₁ rises through zero and ε₂, with the free electrons' part, is 0.21.", "For light polarised along c, the ε₂ of the transitions between bands is already over 1 at 0.3 eV, the lowest energy that is looked at, so no onset is given. A clear window, in which it stays under 1 just above the plasmon, is looked for only where the plasmon lies under 5 eV.", "At 633 nm, depending on the polarisation, it reflects 63% along a, 58% along b and 67% along c, a contrast of 9 points.", "The absorption of a small sphere of it in water has no strong, clear peak between 0.5 and 5 eV, but rises to 104 μm² per μm³ by 5 eV. The sphere's plasmon needs ε₁ near −3.5 and a small ε₂.", "From 0.60 eV to 0.76 eV, ε₁ is negative for one polarisation and positive for another. But to count as hyperbolic it has to be larger in size than ε₂ in both, and no such range is 0.05 eV wide. Within that stretch it comes nearest at 0.68 eV, where ε is −57 + 61i along a, 4.9 + 72i along b and −99 + 101i along c."]}, "run_times": {"this_property": ["r²SCAN single point with independent-particle optics (14 atoms, 225 k-points, 194 bands, k·p interpolation between the k-points): 81 s on 16 vCPUs (AMD EPYC)."]}}